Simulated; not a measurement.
{"formula": "MnFe3(PO4)4", "space_group": "Pc", "property": "refractive index and optical absorption", "method": {"name": "r²SCAN+U by independent particles, moved to HSE06's gap, without excitons, local fields, phonons or spin–orbit coupling", "program": "dft", "known_error": "We have no test on magnets, and in our tests on 54 other crystals with direct gaps over 1.2 eV, it missed the refractive index measured below the gap by 3% on average."}, "notes": ["In a magnet one shift for all transitions is crude, and those within an ion's own shell, which colour many such crystals, are missing.", "The onsets share the error of HSE06's gap. In our tests on 44 magnetic insulators of 3d metals, HSE06 missed the measured gap, mostly an edge of absorption, by 0.7 eV on average, and was usually too wide.", "Coordinates of k are in the reciprocal axes of the conventional cell.", "The remaining notes are on the crystal's structure and ground state.", "In our tests on oxides, the gap in r²SCAN with a U missed measured ones by 0.5 eV on average, and was about as often too wide as too narrow.", "r²SCAN+U can choose the wrong magnetic order, or give one to a crystal that really has none."], "structure": {"cell": {"a": 7.572, "b": 9.8, "c": 7.562, "beta": 101.16}, "sites": [["Mn", "2a", 0.0093, 0.0339, 0.009], ["Fe", "2a", 0.2013, 0.4759, 0.6955], ["Fe", "2a", 0.5038, 0.025, 0.492], ["Fe", "2a", 0.7018, 0.4752, 0.1974], ["P", "2a", 0.2745, 0.1525, 0.7664], ["P", "2a", 0.4248, 0.3447, 0.4199], ["P", "2a", 0.7751, 0.1556, 0.2721], ["P", "2a", 0.9261, 0.343, 0.921], ["O", "2a", 0.0813, 0.3671, 0.0766], ["O", "2a", 0.1159, 0.1265, 0.612], ["O", "2a", 0.249, 0.0811, 0.9437], ["O", "2a", 0.25, 0.4214, 0.4477], ["O", "2a", 0.3012, 0.3046, 0.7916], ["O", "2a", 0.3912, 0.1937, 0.39], ["O", "2a", 0.4499, 0.0795, 0.7377], ["O", "2a", 0.4537, 0.4193, 0.2441], ["O", "2a", 0.5805, 0.3696, 0.5749], ["O", "2a", 0.621, 0.1318, 0.1141], ["O", "2a", 0.7424, 0.0838, 0.4464], ["O", "2a", 0.7503, 0.4165, 0.9491], ["O", "2a", 0.8053, 0.3081, 0.3015], ["O", "2a", 0.8969, 0.19, 0.8908], ["O", "2a", 0.9512, 0.0832, 0.2437], ["O", "2a", 0.9539, 0.4168, 0.7449]], "relaxed_in": "r²SCAN+U (U = 1.7 eV on Mn and 2.5 eV on Fe)", "starting_structure": "a calculated one from the Materials Project"}, "values": {"refractive_index_at_long_wavelengths": 1.84, "electronic_permittivity": 3.39, "refractive_index_at_589_nm": 1.89, "refractive_index_at_589_nm_by_polarisation": {"at 31° from c": 1.87, "at 20° from a": 1.88, "along b": 1.93}, "birefringence_at_long_wavelengths": 0.057, "birefringence_at_589_nm": 0.065, "abbe_number": 20, "onset_of_direct_absorption_at_1_per_μm_eV": 3.41, "onset_above_band_gap_eV": 0.02, "onset_of_direct_absorption_at_10_per_μm_eV": 4.29, "direct_absorption_at_589_nm_per_μm": 0, "efficiency_of_an_ideal_solar_cell_0.5_μm_thick_by_direct_absorption_percent": 1.1}, "ground_state": {"method": "r²SCAN+U", "program": "dft", "energy_above_hull_meV_per_atom": 7, "magnetic_order": "antiferromagnetic"}, "notes_on_the_results": {"notes": ["Every transition is moved up by 1.44 eV, which makes the least direct gap 3.41 eV, as in HSE06. The band gap in HSE06 is 3.39 eV, and without phonons nothing is absorbed between the two. The calculated cell is nearly 2 copies of a smaller one, whose bands it folds together, so the least direct gap here may be an indirect gap of that smaller cell.", "The transition across r²SCAN+U's least direct gap, at the zone-boundary point k = (0.5, 0, −0.5) in this cell's folded zone, is weak: its Kane energy 2|p|²/m is 0.05 eV, as a mean over polarisations. No transition at that point up to 3.0 eV higher has a mean Kane energy of 1 eV.", "Some polarisation reaches 1 per μm at 3.41 eV, and at 3.69 eV all of them do, a spread of 0.29 eV. The first polarisation lies at 33° from a and the last along b, 90° apart. In between, the strongest absorption falls back to 0.00 per μm, at 3.60 eV.", "Up to 10 eV, the mean ε₂, smoothed by 0.1 eV, has peaks of 2.6 at 5.0 eV, 2.3 at 6.2 eV and 1.6 at 7.4 eV."]}, "run_times": {"this_property": ["HSE06 single point with band energies (48 atoms, 20 k-points, bands at 6 k-points, spin-polarised): 2.6 min on 32 vCPUs (Intel Xeon).", "r²SCAN+U single point with independent-particle optics (48 atoms, 72 k-points, 36-point k-mesh for the optics, 345 bands, k·p interpolation between the k-points, spin-polarised): 5.9 min on 16 vCPUs (Intel Xeon).", "r²SCAN+U single point with independent-particle optics (48 atoms, 72 k-points, 1 k-point for the optics, 105 empty bands, spin-polarised): 12 min on 16 vCPUs (Intel Xeon).", "Together these used 6.1 vCPU-hours."]}}